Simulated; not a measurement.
{"formula": "Sc4MnAl3", "space_group": "Pmmm", "property": "plasma frequency and Fermi velocity", "method": {"name": "r²SCAN", "program": "The DFT code and BoltzTraP2 26.3.1", "known_error": "In our tests on 28 metals, its plasma frequencies missed the measured ones by 13% in the median and were mostly too high, most of all in the magnets Fe and FeSn, at 1.7 and 2.6 times the measured."}, "notes": ["BoltzTraP2 interpolated the bands from 344 irreducible k-points. The sums over the Fermi surface are at 300 K, without spin–orbit coupling. The plasma frequency is Drude's, unscreened. All electrons are taken to have one mean free path λ, which isn't calculated. Correlations that make electrons heavier are left out.", "These are the figures of the magnetic order that is given, and can change much with that order.", "The remaining notes are on the crystal's structure and ground state.", "r²SCAN can give a metal moments that are too large, or that the real one lacks, and can choose the wrong order."], "caution": "The crystal's structure or ground state is in some doubt; see the notes after the results.", "structure": {"cell": {"a": 3.373, "b": 4.789, "c": 9.571}, "sites": [["Sc", "1a", 0, 0, 0], ["Sc", "1c", 0, 0, 0.5], ["Sc", "2r", 0, 0.5, 0.247], ["Mn", "1f", 0.5, 0.5, 0], ["Al", "1h", 0.5, 0.5, 0.5], ["Al", "2s", 0.5, 0, 0.2477]], "relaxed_in": "r²SCAN", "starting_structure": "a calculated one from the Alexandria database"}, "values": {"plasma_frequency_eV": 2.9, "rms_fermi_velocity_1e5_m_per_s": 3.21, "resistivity_times_mean_free_path_1e-16_ohm_m2": 20.8, "lowest_plasma_frequency_eV": 1.62, "highest_plasma_frequency_eV": 3.53, "resistivity_times_mean_free_path_along_best_axis_1e-16_ohm_m2": 15.1, "resistivity_times_mean_free_path_along_worst_axis_1e-16_ohm_m2": 54.7}, "ground_state": {"method": "r²SCAN", "program": "dft", "energy_above_hull_meV_per_atom": 33, "magnetic_order": "antiferromagnetic", "kind_of_order_is_decided_in_this_method": false}, "notes_on_the_results": {"notes": ["The plasma frequency is 3.53 eV along a, 3.20 along b and 1.62 along c, with a root mean square of 2.90. On their own k-mesh, these sums have 0.61 states per eV and atom at the Fermi level.", "The resistivity times λ is 15.1 × 10⁻¹⁶ Ω m² along a, 16.6 along b and 54.7 along c, with a harmonic mean of 20.8.", "The remaining notes are on the crystal's structure and ground state.", "The magnetic order is undecided, since the lowest states are too close to rank with confidence."]}, "run_times": {"this_property": ["r²SCAN single point with band energies, 5 runs (16 atoms, 288 k-points, spin-polarised): from 51 s (bands at 144 k-points) to 1.8 min (bands at 320 k-points) on 16 vCPUs (Intel Xeon), summing to 6.4 min.", "BoltzTraP2, band interpolation and Boltzmann transport, 3 runs (16 atoms, 24 bands): from 5 s (60 irreducible k-points) to 6 s (344 irreducible k-points) on 4 vCPUs (Intel Xeon), summing to 16 s.", "Together these used 1.7 vCPU-hours."]}}